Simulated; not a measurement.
{"formula": "Fr2MnBr5", "space_group": "I4mm", "property": "band gap", "method": {"name": "HSE06, without phonons or spin–orbit coupling, but for the values that name the coupling", "program": "dft", "known_error": "We have no test on such magnets, and in our tests on 44 magnetic insulators of 3d metals HSE06 missed the measured gap by 0.7 eV on average."}, "notes": ["The least direct gap is taken within one spin.", "HSE06 can hold up moments and open a false gap in a compound that is really a metal, as many with one d electron or a mixed valence are.", "That is with the moments along c, and is only an estimate, since a magnet's band edges may be other states in the two methods.", "Coordinates of k are in the reciprocal axes of the conventional cell.", "The remaining notes are on the crystal's structure and ground state.", "Nearly all the compounds of Fr from which the hull is built are copies of like elements' compounds, so a missing competing phase is likelier than usual.", "r²SCAN+U+rVV10 can choose the wrong magnetic order, or give one to a crystal that really has none."], "structure": {"cell": {"a": 7.681, "c": 10.521}, "sites": [["Fr", "4b", 0, 0.5, 0], ["Mn", "2a", 0, 0, 0.213], ["Br", "2a", 0, 0, 0.972], ["Br", "8c", 0.2254, 0.2254, 0.2529]], "relaxed_in": "r²SCAN+U+rVV10 (U = 1.7 eV on Mn)", "starting_structure": "a guess, made by putting other elements into another crystal's structure, with its cell estimated from like compounds, by learned potentials and a fit to DFT's volumes"}, "values": {"band_gap_eV": 1.24, "gap_type": "indirect", "valence_top_at": "Γ", "conduction_bottom_at": "zone-boundary point k = (0.5, 0.5, 0.5)", "least_direct_gap_eV": 1.6, "least_direct_gap_at": "zone-boundary point k = (0.5, 0, 0.5)", "band_gap_with_spin_orbit_eV": 1.17, "sizes_of_the_largest_moments_within_atomic_spheres_μB": {"Mn": 3.95}}, "ground_state": {"method": "r²SCAN+U+rVV10", "program": "dft", "energy_above_hull_meV_per_atom": 46, "band_gap_eV": 0.52, "band_gap_with_spin_orbit_eV": 0.44, "magnetic_order": "ferromagnetic"}, "notes_on_the_results": {"notes": ["Both edges belong to the majority spin.", "The gap with spin–orbit coupling is HSE06's, less the 0.07 eV that the coupling takes from the gap in r²SCAN+U+rVV10 on this structure."]}, "run_times": {"this_property": ["HSE06 single point with band energies (8 atoms, 3×3×3 k-mesh, bands at 6 k-points, spin-polarised): 50 s on 16 vCPUs (Intel Xeon)."]}}